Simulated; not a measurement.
{"formula": "Y3Ru2Ag", "space_group": "P4/mmm", "property": "plasma frequency and Fermi velocity", "method": {"name": "r²SCAN", "program": "The DFT code and BoltzTraP2 26.3.1", "known_error": "In our tests on 28 metals, its plasma frequencies missed the measured ones by 13% in the median and were mostly too high, most of all in the magnets Fe and FeSn, at 1.7 and 2.6 times the measured."}, "notes": ["BoltzTraP2 interpolated the bands from 1020 irreducible k-points. The sums over the Fermi surface are at 300 K, without spin–orbit coupling. The plasma frequency is Drude's, unscreened. All electrons are taken to have one mean free path λ, which isn't calculated. Correlations that make electrons heavier are left out."], "structure": {"cell": {"a": 3.417, "c": 10.797}, "sites": [["Y", "1a", 0, 0, 0], ["Y", "2g", 0, 0, 0.3099], ["Ru", "2h", 0.5, 0.5, 0.1628], ["Ag", "1d", 0.5, 0.5, 0.5]], "relaxed_in": "r²SCAN", "starting_structure": "a calculated one from the Alexandria database"}, "values": {"plasma_frequency_eV": 4.24, "rms_fermi_velocity_1e5_m_per_s": 5.7, "resistivity_times_mean_free_path_1e-16_ohm_m2": 16.6, "lowest_plasma_frequency_eV": 3.46, "highest_plasma_frequency_eV": 5.47, "resistivity_times_mean_free_path_along_best_axis_1e-16_ohm_m2": 10.2, "resistivity_times_mean_free_path_along_worst_axis_1e-16_ohm_m2": 24.2}, "ground_state": {"method": "r²SCAN", "program": "dft", "energy_above_hull_meV_per_atom": 0, "magnetic_order": "none"}, "notes_on_the_results": {"notes": ["The plasma frequency is 3.46 eV in the ab plane and 5.47 along c, with a root mean square of 4.24. On their own k-mesh, these sums have 0.44 states per eV and atom at the Fermi level.", "The resistivity times λ is 24.2 × 10⁻¹⁶ Ω m² in the ab plane and 10.2 along c, with a harmonic mean of 16.6."]}, "run_times": {"this_property": ["r²SCAN single point with band energies, 2 runs (6 atoms, 384 k-points): 10 s (bands at 72 k-points) and 16 s (bands at 164 k-points) on 4 vCPUs (AMD EPYC).", "r²SCAN single point with band energies, 5 runs (6 atoms, 384 k-points): from 6 s to 12 s (both of those: bands at 320 k-points) on 16 vCPUs (AMD EPYC), summing to 45 s.", "BoltzTraP2, band interpolation and Boltzmann transport, 4 runs (6 atoms, 6 bands): from 8 s (72 irreducible k-points) to 17 s (1,020 irreducible k-points) on 4 vCPUs (AMD EPYC), summing to 43 s.", "Together these used 17 vCPU-minutes."]}}